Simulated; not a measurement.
{"formula": "Cu2NiSnS4", "space_group": "C2", "property": "magnetic ground state among collinear orders", "method": {"name": "r²SCAN", "program": "dft", "known_error": "On metals of V to Ni other than oxides and halides in our tests, it told rightly whether a magnet has a net moment or is an antiferromagnet in 82 of 96, made strong magnets' net moments 14% too large on average, and gave moments to 13 of 22 that have no magnetic order. Its competing phases and elements may have used any of our builds. Put on one zero, their energies agreed within 0.13 meV per atom in nine of ten, but about one magnetic run in fifty ended in another state."}, "notes": ["The moments are spins alone, and a site's is that within a sphere whose radius is about 0.4 of its atom's shortest bond.", "A label such as S2 counts that element's sites, in the structure's order.", "The values with spin–orbit coupling rest on a further run, with no atom moved and the spins started along c. All the others leave it out.", "Plain r²SCAN's moments in the antiferromagnetic metals that we tested were about right where the measured ones are large, but 1 to 2 μB too high where those are about 2 μB or less. Plain r²SCAN also gives moments, small or large, to many metals that have no magnetic order.", "Without a U, r²SCAN can turn an insulating sulfide or selenide with moments into a metal, as r²SCAN did GaV₄S₈ in our tests, though most such metals had no gap in HSE06 either."], "caution": "Some of these results are doubtful; see the notes after them.", "structure": {"cell": {"a": 11.862, "b": 5.249, "c": 5.423, "beta": 115.25}, "sites": [["Cu", "4c", 0.2463, 0, 0.2382], ["Ni", "2a", 0, 0.5341, 0], ["Sn", "2b", 0, 0.0143, 0.5], ["S", "4c", 0.1272, 0.2725, 0.8998], ["S", "4c", 0.1348, 0.7337, 0.3816]], "relaxed_in": "r²SCAN", "starting_structure": "a calculated one from the Alexandria database"}, "values": {"magnetic_order": "antiferromagnetic", "kind_of_order_is_decided_in_this_method": true, "net_moment_μB_per_formula_unit": 0.0, "site_moments_μB": {"Cu": [0.04, -0.04], "Ni": [1.21, -1.21], "S2": [0.04, -0.04], "S1": [0.06, -0.06]}, "with_spin_orbit": {"sizes_of_spin_moments_μB": {"Ni": 1.21}}, "without_it_on_the_same_k_points": {"sizes_of_spin_moments_μB": {"Ni": 1.22}}, "list_of_orders_from_another_structure_or_filling": [{"order": "the ground state's order (spins opposed in half of the Ni–Ni pairs at 5.39 Å and half at 6.49 Å)", "energy_meV_per_magnetic_atom": -66}, {"order": "spins opposed in all of the Ni–Ni pairs at 5.39 Å and half at 6.49 Å", "energy_meV_per_magnetic_atom": -63}, {"order": "spins opposed in 3/4 of the Ni–Ni pairs at 5.39 Å and half at 6.49 Å", "energy_meV_per_magnetic_atom": -56}, {"order": "spins opposed in half of the Ni–Ni pairs at 5.39 Å and 3/4 at 6.49 Å", "energy_meV_per_magnetic_atom": -46}, {"order": "parallel spins", "energy_meV_per_magnetic_atom": 0}]}, "ground_state": {"method": "r²SCAN", "program": "dft", "energy_above_hull_meV_per_atom": 18}, "notes_on_the_results": {"notes": ["By their coarse meshes of k-points, the list's energies can be several meV off.", "The runs in the list of orders had another structure, spin state or filling of the orbitals than the ground state, so their energies don't measure the coupling of its spins.", "The crystal's relaxation began in space group I-42m with 8 atoms in the primitive cell, and didn't keep that symmetry.", "Spins are parallel out to 5.25 Å, and opposed in all of the Ni–Ni pairs at 5.42 Å and in all at 6.49 Å.", "This is the lowest state found from nine collinear starts. The list's distances and energies, per Ni, are from rougher runs with fewer k-points, on the structure to which parallel spins first relaxed. With the two compared states relaxed and with the full k-points, this state lies 36 meV per Ni below parallel spins. The list leaves out further states, from −19.4 up.", "Parallel spins gain 121 meV per Ni on leaving the crystal's symmetry, under which the electrons share a degenerate level's orbitals equally. That comes from filling some of those orbitals rather than others, together with the distortion, and mostly from the filling if the atoms hardly move. The comparison of the orders allows for it."]}}